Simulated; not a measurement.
{"formula": "La3SbO3", "space_group": "C2/m", "property": "point defect", "of": {"defect": "Te on Sb's site"}, "method": {"name": "HSE06 supercell at one k-point, with the atoms held where r²SCAN left them after a search in PBEsol, and corrected for its size", "program": "VASP 6.6.1, with our DFT code for the band gap and the permittivities, and pydefect 0.10.1 for the correction"}, "notes": ["Charges from +1 to −1 were calculated, in a supercell of 70 atoms whose images lie 12.4 Å apart. There, at one mean-value k-point, away from Γ, VASP relaxed eleven defect structures with PBEsol, and then, with r²SCAN, the best at each charge that the defect held. A relaxation stops, often at its first step in the second functional, once it is predicted to gain under 4 meV more in the first or 8 meV in the second, and that gain is counted. One that runs out of steps may have up to 50 meV left. The size correction (after Kumagai and Oba) uses a static permittivity of 23 to 31 by axis.", "Only the nearest neighbours are listed, so longer bonds may be left out."], "caution": "Some of these results are doubtful; see the notes after them.", "values": {"host_band_gap_eV": 1.3, "stable_charges": [1, 0, -1], "transition_levels": [{"charges": "+1/0", "above_valence_band_eV": 0.75, "below_conduction_band_eV": 0.55}, {"charges": "0/-1", "above_valence_band_eV": 0.95, "below_conduction_band_eV": 0.35}]}, "structure": {"cell": {"a": 13.893, "b": 4.123, "c": 12.379, "beta": 118.66}, "sites": [["La", "4i", 0.1192, 0, 0.4442], ["La", "4i", 0.1279, 0, 0.8989], ["La", "4i", 0.3462, 0, 0.7933], ["Sb", "4i", 0.377, 0, 0.317], ["O", "4i", 0.064, 0, 0.2024], ["O", "4i", 0.3104, 0, 0.589], ["O", "4i", 0.3392, 0, 0.9883]], "relaxed_in": "r²SCAN", "starting_structure": "a measured one from the Crystallography Open Database"}, "ground_state": {"method": "r²SCAN", "program": "our DFT code", "energy_above_hull_meV_per_atom": 0, "magnetic_order": "none"}, "notes_on_the_results": {"notes": ["VASP then ran HSE06 on three of the defect's structures and on the perfect cell, with the atoms held. Those are the states that were stable in r²SCAN or might become so, and the hybrid hasn't tested any other charge. The valence-band top is the perfect cell's highest level, moved by r²SCAN's step from its k-point to the true top, and the gap of 1.3 eV is HSE06's by our DFT code. These values leave out spin–orbit coupling, which narrows the ground state's gap by 0.03 eV.", "As the Fermi level rises through the gap, the defect's charge goes from +1 to 0, then −1. (+1/0) lies 0.75 eV above the valence-band top and 0.55 eV below the conduction-band bottom. (0/−1) lies 0.95 eV above the valence-band top and 0.35 eV below the conduction-band bottom.", "Counting from the valence-band top, the study from r²SCAN's energies, in the same gap, has (+1/0) at 0.63 eV; (0/−1) at 0.88 eV.", "At a charge of +1, it has 8 La at 3.39 to 3.64 Å, 10 O at 3.82 to 4.05 Å and 2 Sb at 4.09 Å, where Sb had 8 La at 3.35 to 3.60 Å, 10 O at 3.84 to 4.08 Å and 2 Sb at 4.12 Å. At a charge of 0, with one unpaired electron and 39% of the atoms' spin on two La, it has 8 La at 3.37 to 3.64 Å, 10 O at 3.80 to 4.04 Å and 1 Sb at 4.09 Å, where Sb had 8 La at 3.35 to 3.60 Å, 10 O at 3.84 to 4.08 Å and 1 Sb at 4.12 Å. At a charge of −1, it has 8 La at 3.36 to 3.65 Å, 10 O at 3.79 to 4.06 Å and 1 Sb at 4.07 Å, where Sb had 8 La at 3.35 to 3.60 Å, 10 O at 3.84 to 4.08 Å and 1 Sb at 4.12 Å.", "Much of the conduction-band bottom lies on La, whose 4f levels r²SCAN misplaces, so the defect's levels are less sure than usual. Not every starting structure settled in the search for a distortion that traps an electron at a charge of +1, so a lower state at a charge of 0 may have been missed.", "The charge 0 is stable by only 0.10 eV, which is within this method's error, so it may not be stable at all. In the study in r²SCAN, the last electron at a charge of −1 is bound hardly more deeply, if at all, than one that traps itself in the perfect crystal, which gains perhaps 0.42 eV with its self-interaction avoided. So it may belong or pass to the host, and that charge may not be stable.", "The remaining notes are on the crystal's structure and ground state.", "At its size, the gap in r²SCAN is typically 20 to 40% too narrow, by our tests, and can be under half the real one."], "on_the_method": {"known_error": "Twenty donors' levels were 0.13 eV from measured ones on average, but the eight deeper than 0.1 eV were 0.3 off and the worst 1.2."}}, "run_times": {"this_property": ["Our DFT code, HSE06 single point with band energies (14 atoms, 54 k-points, bands at 4 k-points): 6.5 min on 16 vCPUs (AMD EPYC).", "Our DFT code, r²SCAN single point with band energies (14 atoms, 100 k-points, bands at 4 k-points): 23 s on 4 vCPUs (AMD EPYC).", "Our DFT code, r²SCAN DFPT Γ-point phonons, permittivity and Born charges with their ground state (14 atoms, 80 k-points, 405-point k-mesh for the density and further k-points of its own for the field's response): 3.0 min on 16 vCPUs (AMD EPYC).", "pydefect, finite-size charge corrections, 19 runs: 2 to 4 s each on 4 vCPUs, summing to 42 s.", "Its runs, timed or not, include those on the perfect crystal, and the semilocal search for the defect's structures."]}}